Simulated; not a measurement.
{"formula": "AlSiP", "space_group": "R3m", "property": "large polarons", "method": {"name": "r²SCAN, by Fröhlich's model and Feynman's solution of it, from the band masses, the Born charges and the vibrations at Γ", "program": "dft", "known_error": "In our tests on six simple semiconductors and halides, the electrons' coupling lay within 20% of the value that follows from measurements in five (listed by Devreese, arXiv:cond-mat/0004497) and was half of it in CuCl (whose measured phonon we took from memory), and holes, edges of d or f bands and compounds of Pb, Bi or Po weren't tested."}, "notes": ["Masses are in electron masses, at the polar phonons' energy from each band edge, and α is the Fröhlich coupling. The model leaves out short-range forces, which can trap a carrier whatever its α.", "Here k is in the reciprocal vectors of the cell that is given.", "The remaining notes are on the crystal's structure and ground state.", "The gap in r²SCAN is typically 20 to 30% too narrow, by our tests."], "caution": "Some of these results are doubtful; see the notes after them.", "structure": {"cell": {"a": 3.856, "c": 28.693}, "sites": [["Al", "3a", 0, 0, 0], ["Al", "3a", 0, 0, 0.4445], ["Si", "3a", 0, 0, 0.2194], ["Si", "3a", 0, 0, 0.9133], ["P", "3a", 0, 0, 0.1397], ["P", "3a", 0, 0, 0.3623]], "relaxed_in": "r²SCAN", "starting_structure": "a calculated one from the Alexandria database"}, "values": {"electron_frohlich_coupling": 0.175, "electron_polaron_binding_meV": 10, "electron_polaron_mass_m_e": 0.37, "hole_frohlich_coupling": 0.171, "hole_polaron_binding_meV": 9.9, "hole_polaron_mass_m_e": 0.56, "mean_longitudinal_polar_phonon_meV": 58}, "ground_state": {"method": "r²SCAN", "program": "dft", "energy_above_hull_meV_per_atom": 61, "magnetic_order": "none"}, "notes_on_the_results": {"notes": ["ε∞ is 9.04 and ε₀ is 10.5, and 1/ε∞ − 1/ε₀, as a mean over directions, is 0.0154. The longitudinal polar modes that screen most lie at about 60 meV.", "Electrons, at the zone-boundary point k = (0, 0.5, 1): the conductivity mass is 0.36, and α uses ⟨√m⟩² = 0.54. Summed over the polar modes, α is 0.17, and with a mean phonon of 58 meV the length √(ħ/2mω) is 11.1 Å. The polaron is bound by 10.1 meV, and its mass is 0.37. With the band's anisotropy, the coupling is taken to add to the polaron's mass as α = 0.27 would in a round band. By direction and band, the masses run from about 0.13 to 2.7 or more, so one mass stands for them only roughly.", "Holes, at Γ: the conductivity mass is 0.54, and α uses ⟨√m⟩² = 0.52, over 2 bands. Summed over the polar modes, α is 0.17, and with a mean phonon of 58 meV the length √(ħ/2mω) is 11.3 Å. The polaron is bound by 9.9 meV, and its mass is 0.56. With the band's anisotropy, the coupling is taken to add to the polaron's mass as α = 0.20 would in a round band. By direction and band, the masses run from about 0.14 to 1.4 or more, so one mass stands for them only roughly.", "With so narrow a calculated gap, ε∞ and a light band's mass can be far off, and the polarons' values with them."]}, "run_times": {"this_property": ["r²SCAN DFPT Γ-point phonons, permittivity and Born charges with their ground state (6 atoms, 121 k-points, further k-points of its own for the field's response): 16 s on 16 vCPUs (AMD EPYC).", "r²SCAN single point with band energies, 2 runs (6 atoms, 100 k-points): 9 s (bands at 56 k-points) and 12 s (bands at 98 k-points) on 4 vCPUs (AMD EPYC).", "Together these used 5.7 vCPU-minutes."]}}